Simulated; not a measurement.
{"molecule": "PH2(NEtMe)", "what": "How (ethylmethylamino)phosphine ionises, takes up an electron and breaks into ions, in the gas", "formula": "C3H10NP", "ligands": {"NEtMe": "ethylmethylamido"}, "about": "Each species is calculated as one molecule in vacuum, in its lowest form found. Molecules are chosen to fill series, and some have never been made.", "series": ["The ions of MH2(NEtMe), in the gas", "The ions of P(NEtMe)X2, in the gas", "The ions of PH2X, in the gas", "The ions of PH₃₋ₙ(NEtMe)ₙ, in the gas", "Ions by the loss of H from MH2(NEtMe), in the gas", "Ions by the loss of X from P(NEtMe)X2, in the gas", "Ions by the loss of H from PH2X, in the gas", "Ions by the loss of H from PH₃₋ₙ(NEtMe)ₙ, in the gas", "Ions by the loss of NEtMe from MH2(NEtMe), in the gas", "Ions by the loss of NEtMe from P(NEtMe)X2, in the gas", "Ions by the loss of X from PH2X, in the gas"], "method": {"program": "PySCF 2.15.1, with density fitting. Our own code converges most of its orbitals, by direct minimisation, moves the atoms, and does some of its sums in a faster order.", "structures": "Relaxed in ωB97X-D3(BJ) and def2-TZVP (def2-SVP on C and H past 12 atoms), with core potentials beyond Kr, and with diffuse s and p functions for an anion. Differences of its forces gave the harmonic vibrations. Hirshfeld's charges and spins rest on spherical, spin-restricted Hartree–Fock atoms in their ground configurations, with fractional fillings.", "search": "A neutral's shapes, conformers and spins were searched with the learned potential OrbMol-v2, and then with DFT. Each ion was relaxed in its likely spins, first in def2-SVP, from the neutral's structure, from forms that the potential proposed and, with up to 8 atoms, from stretched and bent ones. It's the lowest form that any start reached, even if its bonds changed. Other isomers weren't searched for, and may lie lower.", "energies": "Differences of single points on those structures, with all electrons and scalar relativity (X2C), in x2c-TZVPPall with diffuse s, p and d functions (on H, x2c-TZVPall with a diffuse s). Each electronic state is the lowest found in ωB97X-D3(BJ), and the other methods start from it. Open shells are unrestricted, and so is a singlet where that was found to lower it. The main method is ωB97M-V, whose VV10 term is added after convergence, and B2GP-PLYP is a double hybrid. Each species has the spin that is lowest in ωB97M-V, unless all three other functionals put another lower. PBE0, and r²SCAN more so, tend to spread a hole or an extra electron too widely, which makes such ions too stable. An anion counts only if it holds its electron, in ωB97M-V and at its own structure, since the energy of one that doesn't depends on the basis.", "CCSD(T)": "On BHandHLYP's determinant of the same state, in x2c-QZVPPall with diffuse s to f functions (on H, x2c-TZVPPall with diffuse s and p). The empty orbitals are cut to the natural ones with fillings over about 10⁻⁴, and MP2 adds the rest. The valence is correlated, with the outer core of groups 1 to 12 and the filled d shell of groups 13 and 14. It isn't extrapolated to a complete basis.", "shared_terms": "Every method's value includes the same spin–orbit shift, from two-component X2C with Boettger's screening, in a split-valence basis, with 30% exact and 70% non-collinear Slater exchange, whose spin part is scaled where a transition metal's spin would otherwise change. In tests that scaling itself lowered a state by up to 0.14 eV (2% of an ionisation energy), and which states had it isn't recorded. The shift can also miss much of a degenerate level's lowering, which matters most in small radicals of heavy metals. Adiabatic values and thresholds are for 0 K, with the same unscaled zero-point energies. Vertical ones have none. An affinity is positive where the anion lies below the neutral.", "neutrals_whose_search_was_refined_in_PBE0-D3(BJ)_in_dft": ["PH2(NEtMe)", "PH2", "NEtMe"]}, "checks_against_measurements": ["On 58 measured vertical ionisation energies of main-group molecules (all closed-shell, and mostly halides, hydrides and organics), ωB97M-V is off by a mean of 0.14 eV (1.3%), which passes the limit of 3% that was set beforehand, as do its trends. It had no case like this one, so this counts as unchecked.", "On 34 measured adiabatic ionisation energies of main-group molecules (mostly small hydrides, halides and alkyls, and none of Ga, In, Sn or Zn), ωB97M-V is off by a mean of 0.16 eV (1.6%), which passes the limit of 3% that was set beforehand, as do its trends. It had no case like this one, so this counts as unchecked.", "On 16 measured thresholds of dissociative ionisation (of halomethanes, three hydrides and three carbonyls), ωB97M-V is off by a mean of 0.25 eV (2.1%), which passes the limit of 3% that was set beforehand, as do its trends. It had no case like this one, so this counts as unchecked.", "Vertical affinities and the other thresholds have no check of their own."], "check_of_the_search": "120 of these molecules, of up to 25 atoms, were drawn at random and calculated again from other starts, with twice the search. Of 63 main-group ones, 59 kept their ionisation energies and adiabatic affinity within 0.05 eV (about 0.5% of an ionisation energy), and in 1 a value changed by over 0.2 eV or only one search found the ion. Of 57 with a transition metal, 54 kept their ionisation energies and adiabatic affinity within 0.05 eV (about 0.5% of an ionisation energy), and in none a value changed by over 0.2 eV or only one search found the ion.", "check_in_a_second_code": "Psi4 1.11 repeated ωB97M-V's single points for 56 small molecules drawn at random, from its own first guess and with no search for the electronic state. Of 99 adiabatic ionisation energies and affinities, 88 agree within 0.02 eV (about 0.2% of an ionisation energy, or 1% of an affinity), and 9 differ by over 0.1 eV. In 8 of those Psi4's total energies are the higher, as they would be if it stopped in a higher state. The median difference is 0.3 meV. ", "ionisation": {"vertical_ionisation_energy": {"eV": {"ωB97M-V": 8.55, "PBE0-D3(BJ)": 8.39, "r²SCAN-D4": 8.29, "B2GP-PLYP-D3(BJ)": 8.53, "CCSD(T)": 8.61}, "agreement": "They agree on its sign, and span 0.32 eV (4% of ωB97M-V's).", "of_which_eV": {"spin–orbit": 0.0}}, "adiabatic_ionisation_energy": {"eV": {"ωB97M-V": 7.75, "PBE0-D3(BJ)": 7.57, "r²SCAN-D4": 7.47, "B2GP-PLYP-D3(BJ)": 7.66, "CCSD(T)": 7.79}, "agreement": "They agree on its sign, and span 0.32 eV (4% of ωB97M-V's).", "of_which_eV": {"zero-point": -0.01, "spin–orbit": 0.0}}, "the_ion's_relaxation_from_the_neutral's_structure_in_ωB97M-V_eV": -0.79, "the_orbital_that_is_emptied_in_ωB97M-V": {"percent_on": {"N 2p": 66, "H 1s": 20, "C 2p": 8}, "rms_radius_Å": 1.6, "without_that_electron_it_is_a": "doublet"}}, "attachment": {"notes": ["At the neutral's structure, PH2(NEtMe)⁻ isn't bound in these calculations, so no vertical affinity is given.", "No form of PH2(NEtMe)⁻ was found that holds its electron and lies less than 1 eV above PH2(NEtMe), in ωB97X-D3(BJ) and without zero-point energy."]}, "breaking": {"a_threshold_is": "The least energy that an electron has to bring, for two parts at rest in their lowest forms. An ion can appear later than that, since no barrier or rate of breaking is calculated, and attachment happens only at the molecule's resonances, which aren't calculated either. A negative threshold means that the step gives out energy. To break a bond into neutrals or an ion pair, an electron usually has to excite the molecule first, which can take several eV more than the energy given. Only the breaks that are listed were calculated, and another, such as one within a ligand or the loss of H2 or HX, may need less.", "breaks": [{"parts": [{"species": "PH(NEtMe)", "name": "(ethylmethylamido)hydridophosphorus", "spins": {"PH(NEtMe)": "doublet", "PH(NEtMe)⁺": "singlet", "PH(NEtMe)⁻": "singlet"}, "in_ωB97M-V_eV": {"adiabatic ionisation energy": 6.53, "adiabatic electron affinity": 0.75}}, {"species": "H", "name": "hydrogen atom", "spins": {"H": "doublet", "H⁺": "singlet", "H⁻": "singlet"}, "in_ωB97M-V_eV": {"adiabatic ionisation energy": 13.45, "adiabatic electron affinity": 0.76}}], "thresholds": [{"bond dissociation energy at 0 K": "PH2(NEtMe) → PH(NEtMe) + H", "eV": {"ωB97M-V": 3.13, "PBE0-D3(BJ)": 2.98, "r²SCAN-D4": 2.97, "B2GP-PLYP-D3(BJ)": 3.03, "CCSD(T)": 3.13}, "agreement": "They agree on its sign, and span 0.16 eV (5% of ωB97M-V's).", "of_which_eV": {"zero-point": -0.27, "spin–orbit": 0.0}}, {"dissociative ionisation": "e⁻ + PH2(NEtMe) → PH(NEtMe)⁺ + H + 2 e⁻", "eV": {"ωB97M-V": 9.66, "PBE0-D3(BJ)": 9.66, "r²SCAN-D4": 9.65, "B2GP-PLYP-D3(BJ)": 9.56, "CCSD(T)": 9.65}, "agreement": "They agree on its sign, and span 0.10 eV (1% of ωB97M-V's).", "of_which_eV": {"zero-point": -0.21, "spin–orbit": 0.0}, "dissociation_energy_of_PH2(NEtMe)⁺_into_these_in_ωB97M-V_eV": 1.91}, {"dissociative ionisation": "e⁻ + PH2(NEtMe) → PH(NEtMe) + H⁺ + 2 e⁻", "eV": {"ωB97M-V": 16.59, "PBE0-D3(BJ)": 16.62, "r²SCAN-D4": 16.58, "B2GP-PLYP-D3(BJ)": 16.6, "CCSD(T)": 16.73}, "agreement": "They agree on its sign, and span 0.15 eV (1% of ωB97M-V's).", "of_which_eV": {"zero-point": -0.27, "spin–orbit": 0.0}, "dissociation_energy_of_PH2(NEtMe)⁺_into_these_in_ωB97M-V_eV": 8.83}, {"dissociative attachment": "e⁻ + PH2(NEtMe) → PH(NEtMe)⁻ + H", "eV": {"ωB97M-V": 2.39, "PBE0-D3(BJ)": 2.34, "r²SCAN-D4": 2.33, "B2GP-PLYP-D3(BJ)": 2.38, "CCSD(T)": 2.34}, "agreement": "They agree on its sign, and span 0.06 eV (3% of ωB97M-V's).", "of_which_eV": {"zero-point": -0.33, "spin–orbit": 0.0}}, {"dissociative attachment": "e⁻ + PH2(NEtMe) → PH(NEtMe) + H⁻", "eV": {"ωB97M-V": 2.37, "PBE0-D3(BJ)": 2.4, "r²SCAN-D4": 2.29, "B2GP-PLYP-D3(BJ)": 2.52, "CCSD(T)": 2.4}, "agreement": "They agree on its sign, and span 0.23 eV (10% of ωB97M-V's).", "of_which_eV": {"zero-point": -0.27, "spin–orbit": 0.0}}, {"ion pair": "e⁻ + PH2(NEtMe) → PH(NEtMe)⁺ + H⁻ + e⁻", "eV": {"ωB97M-V": 8.9, "PBE0-D3(BJ)": 9.07, "r²SCAN-D4": 8.97, "B2GP-PLYP-D3(BJ)": 9.05, "CCSD(T)": 8.93}, "agreement": "They agree on its sign, and span 0.17 eV (2% of ωB97M-V's).", "of_which_eV": {"zero-point": -0.21, "spin–orbit": 0.0}}]}, {"parts": [{"species": "PH2", "name": "phosphorus dihydride", "spins": {"PH2": "doublet", "PH2⁺": "singlet", "PH2⁻": "singlet"}, "in_ωB97M-V_eV": {"adiabatic ionisation energy": 9.68, "adiabatic electron affinity": 1.23}}, {"species": "NEtMe", "name": "ethylmethylaminyl radical", "spins": {"NEtMe": "doublet", "NEtMe⁺": "singlet", "NEtMe⁻": "singlet"}, "in_ωB97M-V_eV": {"adiabatic ionisation energy, to NEtMe⁺ (rearranged)": 5.19, "adiabatic electron affinity": 0.57}, "notes": ["NEtMe⁺ has 1 stretched or broken C–H bond (1.97 Å) and 1 new N–H contact at a bonding distance (1.02 Å).", "In the search's def2-SVP, the lowest form with the neutral's bonds is a triplet 3.6 eV higher, which may not be a minimum."]}], "thresholds": [{"bond dissociation energy at 0 K": "PH2(NEtMe) → PH2 + NEtMe", "eV": {"ωB97M-V": 2.8, "PBE0-D3(BJ)": 2.64, "r²SCAN-D4": 2.45, "B2GP-PLYP-D3(BJ)": 2.73, "CCSD(T)": 2.78}, "agreement": "They agree on its sign, and span 0.35 eV (12% of ωB97M-V's).", "of_which_eV": {"zero-point": -0.26, "spin–orbit": 0.0}}, {"dissociative ionisation": "e⁻ + PH2(NEtMe) → PH2⁺ + NEtMe + 2 e⁻", "eV": {"ωB97M-V": 12.48, "PBE0-D3(BJ)": 12.63, "r²SCAN-D4": 12.6, "B2GP-PLYP-D3(BJ)": 12.52, "CCSD(T)": 12.57}, "agreement": "They agree on its sign, and span 0.15 eV (1% of ωB97M-V's).", "of_which_eV": {"zero-point": -0.26, "spin–orbit": 0.0}, "dissociation_energy_of_PH2(NEtMe)⁺_into_these_in_ωB97M-V_eV": 4.73}, {"dissociative ionisation": "e⁻ + PH2(NEtMe) → PH2 + NEtMe⁺ (rearranged) + 2 e⁻", "eV": {"ωB97M-V": 7.99, "PBE0-D3(BJ)": 7.92, "r²SCAN-D4": 7.81, "B2GP-PLYP-D3(BJ)": 7.9, "CCSD(T)": 8.0}, "agreement": "They agree on its sign, and span 0.19 eV (2% of ωB97M-V's).", "of_which_eV": {"zero-point": -0.13, "spin–orbit": 0.0}, "dissociation_energy_of_PH2(NEtMe)⁺_into_these_in_ωB97M-V_eV": 0.24}, {"dissociative attachment": "e⁻ + PH2(NEtMe) → PH2⁻ + NEtMe", "eV": {"ωB97M-V": 1.57, "PBE0-D3(BJ)": 1.5, "r²SCAN-D4": 1.32, "B2GP-PLYP-D3(BJ)": 1.62, "CCSD(T)": 1.56}, "agreement": "They agree on its sign, and span 0.30 eV (19% of ωB97M-V's).", "of_which_eV": {"zero-point": -0.28, "spin–orbit": 0.0}}, {"dissociative attachment": "e⁻ + PH2(NEtMe) → PH2 + NEtMe⁻", "eV": {"ωB97M-V": 2.23, "PBE0-D3(BJ)": 2.15, "r²SCAN-D4": 1.94, "B2GP-PLYP-D3(BJ)": 2.16, "CCSD(T)": 2.15}, "agreement": "They agree on its sign, and span 0.29 eV (13% of ωB97M-V's).", "of_which_eV": {"zero-point": -0.34, "spin–orbit": 0.0}}, {"ion pair": "e⁻ + PH2(NEtMe) → PH2⁻ + NEtMe⁺ (rearranged) + e⁻", "eV": {"ωB97M-V": 6.76, "PBE0-D3(BJ)": 6.77, "r²SCAN-D4": 6.69, "B2GP-PLYP-D3(BJ)": 6.79, "CCSD(T)": 6.78}, "agreement": "They agree on its sign, and span 0.10 eV (1% of ωB97M-V's).", "of_which_eV": {"zero-point": -0.15, "spin–orbit": 0.0}}]}], "notes": ["In ωB97M-V the lowest dissociative ionisation here is e⁻ + PH2(NEtMe) → PH2 + NEtMe⁺ (rearranged) + 2 e⁻, at 7.99 eV. It's the lowest in the other methods too.", "Of the thresholds given, the lowest whose ion keeps its own bonds is e⁻ + PH2(NEtMe) → PH(NEtMe)⁺ + H + 2 e⁻, at 9.66 eV.", "In ωB97M-V the lowest dissociative attachment here is e⁻ + PH2(NEtMe) → PH2⁻ + NEtMe, at 1.57 eV. It's the lowest in the other methods too."]}, "structures": [{"species": "PH2(NEtMe)", "spin": "singlet", "in_ωB97X-D3(BJ)": {"parts": [{"part": "P", "count": 1, "Hirshfeld_charge_e": 0.09}, {"part": "H", "count": 1, "distances_Å": {"P–H": 1.421}, "Hirshfeld_charge_e": -0.01}, {"part": "H", "count": 1, "distances_Å": {"P–H": 1.434}, "Hirshfeld_charge_e": -0.03}, {"part": "NEtMe", "count": 1, "distances_Å": {"P–N": 1.696}, "Hirshfeld_charge_e": -0.04}], "angles_degrees": {"H–P–H": [93], "H–P–N": [99, 103]}, "zero_point_energy_eV": 3.536, "atoms_Å": "P 0.000 0.000 0.000; H -0.838 0.836 -0.785; H -0.101 0.861 1.142; C 3.265 -0.386 0.922; C 2.599 -0.495 -0.450; N 1.495 0.437 -0.672; C 1.862 1.840 -0.741; H 3.699 0.612 1.085; H 4.077 -1.125 1.021; H 2.535 -0.576 1.727; H 3.348 -0.329 -1.245; H 2.206 -1.514 -0.591; H 2.759 1.963 -1.371; H 2.071 2.287 0.251; H 1.042 2.414 -1.200"}}, {"species": "PH2(NEtMe)⁺", "spin": "doublet", "⟨S²⟩_in_ωB97M-V": 0.76, "starts_relaxed": {"by the learned potential": 26, "by DFT": 3}, "in_ωB97X-D3(BJ)": {"parts": [{"part": "P", "count": 1, "Hirshfeld_charge_e": 0.38, "Hirshfeld_spin": 0.35}, {"part": "H", "count": 2, "distances_Å": {"P–H": 1.41}, "Hirshfeld_charge_e": 0.06, "Hirshfeld_spin": 0.04}, {"part": "NEtMe", "count": 1, "distances_Å": {"P–N": 1.668}, "Hirshfeld_charge_e": 0.49, "Hirshfeld_spin": 0.56}], "angles_degrees": {"H–P–H": [104], "H–P–N": [102]}, "zero_point_energy_eV": 3.529, "atoms_Å": "P 0.000 0.000 0.000; H 0.767 0.465 1.089; H 0.684 -1.155 -0.432; C -0.805 3.299 -1.401; C 0.411 2.543 -0.876; N 0.381 1.103 -1.192; C 0.337 0.715 -2.601; H -1.739 2.872 -1.006; H -0.847 3.306 -2.499; H -0.739 4.345 -1.066; H 1.344 2.930 -1.321; H 0.499 2.644 0.215; H 1.145 1.244 -3.128; H 0.479 -0.368 -2.704; H -0.628 1.002 -3.047"}}], "run_times": ["ωB97X-D3(BJ) relaxations of a neutral species, with its vibrations, and its single points in four functionals and with spin–orbit coupling, and its ions at that structure, its Hartree–Fock orbitals and its dipole in small fields, in PySCF, 5 runs (1 to 15 atoms): 6 to 900 s each on 4 vCPUs (AMD EPYC).", "CCSD(T) in a quadruple-zeta basis, in PySCF, 12 runs (12 to 15 atoms): 51 to 746 s each on 8 vCPUs (AMD EPYC).", "search over the ions' shapes, conformers and spins, with the learned potential OrbMol-v2, 4 runs (3 to 15 atoms): 16 to 121 s each on 4 vCPUs (AMD EPYC, Intel Xeon).", "ωB97X-D3(BJ) relaxations of a cation, with its vibrations, and its single points in four functionals and with spin–orbit coupling, in PySCF, 5 runs (1 to 15 atoms): 4 to 721 s each on 4 vCPUs (AMD EPYC, Intel Xeon).", "ωB97X-D3(BJ) relaxations of an anion, in PySCF (15 atoms): 269 s on 4 vCPUs (Intel Xeon).", "search over shapes, conformers and spins, with the learned potential OrbMol-v2 (14 atoms): 43 s on 4 vCPUs (AMD EPYC).", "ωB97X-D3(BJ) relaxations of an anion, with its vibrations, and its single points in four functionals and with spin–orbit coupling, in PySCF, 4 runs (1 to 14 atoms): 4 to 595 s each on 4 vCPUs (AMD EPYC).", "CCSD(T) in a quadruple-zeta basis, in PySCF, 6 runs (1 to 3 atoms): 4 to 12 s each on 4 vCPUs (AMD EPYC)."]}